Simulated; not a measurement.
{"formula": "AlZrBr7", "space_group": "Pc", "property": "spin–orbit splittings at the band edges", "method": {"name": "r²SCAN with spin–orbit coupling", "program": "dft", "known_error": "In our tests on 11 semiconductors with no atom heavier than tellurium, r²SCAN's split-off energies were typically 5% under the measured ones (in Carrier and Wei, arXiv:cond-mat/0403409), while its gaps are usually too narrow, and its spin splittings have had only one test against measurement (Sakano et al., arXiv:1205.3005)."}, "notes": ["The bands, and so the gap, were made self-consistent with spin–orbit coupling, with no atom moved.", "Coordinates of k are in the reciprocal axes of the conventional cell.", "The remaining notes are on the crystal's structure and ground state.", "The gap of a halide in r²SCAN+rVV10 is typically 25 to 35% too narrow, by our tests."], "caution": "The crystal's structure or ground state is in some doubt; see the notes after the results.", "structure": {"cell": {"a": 6.738, "b": 6.23, "c": 15.301, "beta": 89.45}, "sites": [["Al", "2a", 0, -0.1019, 0], ["Zr", "2a", 0.2096, 0.3102, 0.1502], ["Br", "2a", 0.0161, 0.4753, 0.503], ["Br", "2a", 0.0093, 0.4662, 0.7515], ["Br", "2a", 0.3191, 0.0494, 1.0041], ["Br", "2a", 0.3538, 0.0487, 0.2539], ["Br", "2a", 0.5053, 0.4613, 0.6204], ["Br", "2a", 0.8219, -0.0059, 0.8832], ["Br", "2a", 0.868, 0.0443, 0.1292]], "relaxed_in": "r²SCAN+rVV10", "starting_structure": "a calculated one from the Open Quantum Materials Database"}, "values": {"r²SCAN_gap_without_the_coupling_eV": 3.49, "r²SCAN_gap_with_the_coupling_eV": 3.4, "valence_top_at": "near k = (0.5, 0.17, 0)", "conduction_bottom_at": "near k = (0.33, 0.5, −0.17)", "valence_spin_splitting_meV": 100, "valence_spin_splitting_coefficient_α_eV_Å": 0.21, "conduction_spin_splitting_meV": 43, "conduction_spin_splitting_coefficient_α_eV_Å": 0.18}, "ground_state": {"method": "r²SCAN+rVV10", "program": "dft", "energy_above_hull_meV_per_atom": 34, "magnetic_order": "none"}, "notes_on_the_results": {"notes": ["Without the coupling, neither edge is a threefold level that lies clear of the other bands, so no split-off energy is given.", "Spins at the valence edge: the next level's spin isn't opposed to the edge's. The edge and the nearest level with an opposed spin lie 102 meV apart. The edge lies 0.168 Å⁻¹ from the zone-boundary point k = (0.5, 0, 0), where time reversal makes them meet, and 22 meV higher than the band there. Near that point they part by 2αk, with a linear coefficient α of 0.21 eV Å along [0 1 0], 0.05 roughly along [0 0 1], and next to nothing at right angles to both. The spins keep mostly to one axis, along [3 0 −2]. Their component along it makes up 98% of their squared length, with each direction of k weighted by its splitting squared. But the spin–orbit field that splits the branches keeps less to one axis than the spins do, since they follow it more fully along some axes than along others. The field's share, which is the largest α² over the sum of α² along α's three principal axes, is 94%, and counts as the overall share. Rashba's pattern makes up 39% of the spins' squared length, with the same weights.", "Spins at the conduction edge: the band's two branches lie 43 meV apart. The edge lies 0.169 Å⁻¹ from the zone-boundary point k = (0.5, 0.5, 0), where time reversal makes them meet, and 18 meV lower than the band there. Near that point they part by 2αk, with a linear coefficient α of 0.18 eV Å roughly along [3 0 1] and next to nothing across it. The spins keep mostly to one axis, along [0 1 0]. Their component along it makes up 96% of their squared length, with each direction of k weighted by its splitting squared. Rashba's pattern makes up 62% of the spins' squared length, with the same weights.", "The remaining notes are on the crystal's structure and ground state.", "The crystal's relaxation moved far from the starting structure."]}, "run_times": {"this_property": ["r²SCAN single point (18 atoms, 18 k-points): 11 s on 4 vCPUs (AMD EPYC).", "r²SCAN single point (18 atoms, 60 k-points): 15 s on 16 vCPUs (Intel Xeon).", "r²SCAN single point with band energies, 2 runs (18 atoms, 18 k-points): 11 s (bands at 39 k-points) and 23 s (bands at 45 k-points) on 16 vCPUs.", "r²SCAN+SOC single point with band energies (18 atoms, 18 k-points, with a search for the band edges over many further k-points): 2.9 min on 16 vCPUs (Intel Xeon).", "Together these used 60 vCPU-minutes."]}}